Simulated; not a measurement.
{"formula": "SrIrSb", "space_group": "C2/m", "property": "electric field gradients and quadrupole couplings", "method": {"name": "r²SCAN+rVV10", "program": "dft", "known_error": "These runs use's own PAW data, which differ from the ground state's."}, "notes": ["The gradients are for atoms at rest. Vzz is the tensor's principal value of largest size. A coupling is the size of eQVzz/h, for the isotope's tabulated quadrupole moment Q (Stone, IAEA, INDC(NDS)-0833, 2021).", "Spin–orbit coupling is left out, which can move the gradients at and beside Ir and Sb. In our tests it moved some heavy elements' by next to nothing, and Bi's in Bi₂Se₃ by over half."], "caution": "Some of these results are doubtful; see the notes after them.", "structure": {"cell": {"a": 11.98, "b": 4.543, "c": 5.948, "beta": 105.14}, "sites": [["Sr", "4i", 0.1215, 0, 0.3067], ["Ir", "4i", 0.2055, 0, 0.8609], ["Sb", "4i", 0.3969, 0, 0.2176]], "relaxed_in": "r²SCAN+rVV10", "starting_structure": "a calculated one from the Alexandria database"}, "values": {"sites": {"Sr": {"Vzz_1e21_V_per_m2": -5.95, "asymmetry": 0.18, "isotope": "87Sr", "quadrupole_coupling_size_MHz": 43.9, "highest_NQR_line_MHz": 7.3}, "Ir": {"Vzz_1e21_V_per_m2": 28.0, "asymmetry": 0.63, "Vzz_axis": "at 76° to its shortest bond (to Sb)", "isotope": "191Ir", "quadrupole_coupling_size_MHz": 552, "highest_NQR_line_MHz": 294}, "Sb": {"Vzz_1e21_V_per_m2": 22.9, "asymmetry": 0.27, "isotope": "121Sb", "quadrupole_coupling_size_MHz": 301, "highest_NQR_line_MHz": 88.9}}}, "ground_state": {"method": "r²SCAN+rVV10", "program": "dft", "energy_above_hull_meV_per_atom": 107, "magnetic_order": "none"}, "notes_on_the_results": {"notes": ["By Löwdin's projections in the DFT code, Ir's d orbitals hold 8.26 electrons, and dxy + dx²−y² − (dxz + dyz)/2 − dz² is −0.30, with z along the axis of Vzz. These counts move charge from anions to cations, so they compare only between sites with like neighbours, and to about 0.03 electron. A positive imbalance makes Vzz more positive, but uneven p orbitals, which aren't counted, often outweigh it.", "The gradient at Ir is less sure than the known error says.", "At Sr and Sb, a coarser mesh of k-points may change the gradient by up to a quarter, or by 0.04 × 10²¹ V/m² where it is small."]}, "run_times": {"this_property": ["r²SCAN+rVV10 single point with electric field gradients (6 atoms, 2,592 k-points): 33 s on 16 vCPUs (Intel Xeon).", "r²SCAN+rVV10 single point with electric field gradients on a coarser k-mesh as a check (6 atoms, 1,350 k-points): 95 s on 4 vCPUs (Intel Xeon).", "r²SCAN+rVV10 single point (6 atoms, 675 k-points): 15 s on 16 vCPUs (AMD EPYC).", "Together these used 19 vCPU-minutes."]}}